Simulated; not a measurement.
{"formula": "FeBO3", "space_group": "R-3c", "property": "the band gap in LAK, TASK, mTASK or HLE17, semilocal stand-ins for a hybrid", "method": {"name": "a meta-GGA made for gaps, starting from the crystal as relaxed in r²SCAN+U (U = 2.5 eV on Fe)", "program": "VASP 6.6.1", "settings": {"functional": "HLE17"}, "run_in": "HLE17", "in_general": "Each meta-GGA is self-consistent on the ground state's structure and magnetic order, without spin–orbit coupling. In our tests against measured gaps, mean errors for s–p semiconductors and wide-gap insulators were: TASK +0.1 and −0.5 eV, mTASK +0.4 and +0.5, LAK −0.2 and −2.4, HLE17 −0.3 and −1.7, and r²SCAN −0.6 and −2.5. All were low for oxides with empty d shells, and TASK averaged −0.7 in oxides and fluorides. VASP gives the levels, and our own scripts find the band edges. Any check in GPAW calls Libxc through a wrapper of our own for LAK and HLE17, and makes some of its PAW files afresh.", "caveats": ["HLE17's authors scaled its exchange and correlation empirically, partly to match semiconductors' measured band gaps, and this crystal may have been among those used."]}, "structure": {"cell": {"a": 4.633, "c": 14.535}, "sites": [["Fe", "6b", 0, 0, 0], ["B", "6a", 0, 0, 0.25], ["O", "18e", 0.2972, 0, 0.25]], "relaxed_in": "r²SCAN+U (U = 2.5 eV on Fe)", "starting_structure": "a measured one from the Crystallography Open Database"}, "values": {"band_gap_in_HLE17_in_eV": 1.75, "excess_of_the_least_direct_gap_over_the_band_gap_in_HLE17_in_eV": 0}, "notes_on_the_results": {"notes": ["Band gap in HLE17, by VASP, on the structure and in the magnetic order that r²SCAN+U gave: 1.75 eV, direct, at the zone-boundary point k = (0.5, 0, 0.5). Here k is in the reciprocal axes of the conventional cell.", "Band gap in r²SCAN+U itself, by our DFT code in the ground state: 2.63 eV, direct, at the zone-boundary point k = (0.5, 0, 0.5).", "Moments within atomic spheres in HLE17: Fe 3.99 μB (r²SCAN+U has 4.05)."]}, "run_times": {"this_calculation": ["VASP, HLE17 ground state and band-edge search, including its r²SCAN start (10 atoms, 100 k-points, spin-polarised): 4.9 min on 16 vCPUs (Intel Xeon)."]}}